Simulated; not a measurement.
{"formula": "Ca2Rh2AsP", "space_group": "Pmc2_1", "property": "plasma frequency and Fermi velocity", "method": {"name": "r²SCAN", "program": "The DFT code and BoltzTraP2 26.3.1", "known_error": "In our tests on 28 metals, its plasma frequencies missed the measured ones by 13% in the median and were mostly too high, most of all in the magnets Fe and FeSn, at 1.7 and 2.6 times the measured."}, "notes": ["BoltzTraP2 interpolated the bands from 156 irreducible k-points. The sums over the Fermi surface are at 300 K, without spin–orbit coupling. The plasma frequency is Drude's, unscreened. All electrons are taken to have one mean free path λ, which isn't calculated. Correlations that make electrons heavier are left out."], "structure": {"cell": {"a": 4.337, "b": 8.231, "c": 6.737}, "sites": [["Ca", "2a", 0, 0.0995, 0], ["Ca", "2a", 0, 0.3715, 0.4552], ["Rh", "2b", 0.5, 0.1611, 0.6966], ["Rh", "2b", 0.5, 0.3528, 0.0778], ["As", "2b", 0.5, 0.125, 0.3288], ["P", "2b", 0.5, 0.4219, 0.7599]], "relaxed_in": "r²SCAN", "starting_structure": "a calculated one, made by putting other elements into a structure from the Materials Project or the Crystallography Open Database and relaxing it with the learned potential PET-OMat"}, "values": {"plasma_frequency_eV": 2.87, "rms_fermi_velocity_1e5_m_per_s": 3.07, "resistivity_times_mean_free_path_1e-16_ohm_m2": 20.3, "lowest_plasma_frequency_eV": 1.78, "highest_plasma_frequency_eV": 3.81, "resistivity_times_mean_free_path_along_best_axis_1e-16_ohm_m2": 12.1, "resistivity_times_mean_free_path_along_worst_axis_1e-16_ohm_m2": 42.8}, "ground_state": {"method": "r²SCAN", "program": "dft", "energy_above_hull_meV_per_atom": 50, "magnetic_order": "none"}, "notes_on_the_results": {"notes": ["The plasma frequency is 3.81 eV along b, 2.65 along c and 1.78 along a, with a root mean square of 2.87. On their own k-mesh, these sums have 0.67 states per eV and atom at the Fermi level.", "The resistivity times λ is 12.1 × 10⁻¹⁶ Ω m² along b, 23.9 along c and 42.8 along a, with a harmonic mean of 20.3."]}, "run_times": {"this_property": ["r²SCAN single point with band energies, 3 runs (12 atoms, 200 k-points): from 16 s (bands at 69 k-points) to 38 s (bands at 320 k-points) on 16 vCPUs (AMD EPYC), summing to 75 s.", "BoltzTraP2, band interpolation and Boltzmann transport, 2 runs (12 atoms, 6 bands): 4 s (156 irreducible k-points) and 5 s (69 irreducible k-points) on 4 vCPUs (AMD EPYC).", "Together these used 21 vCPU-minutes."]}}